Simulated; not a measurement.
{"material": "amorphous Ca₂La₂O₅ on GaN", "family": "amorphous insulators on GaN and silicon carbide", "design": {"channel": "GaN", "host": "La", "guest": "Ca", "share": 0.5, "nitrogen": 0}, "what": "one periodic stack of amorphous Ca₂La₂O₅ and GaN(0001), with two interfaces", "formula": "Ca24Ga120La24H18N120O69", "method": "Quenched from the melt with the learned potential PET-MAD, and partly relaxed in r²SCAN with the channel's inner planes held. The barriers use this stack's line-up, HSE06 edges for the channel, and dielectric-dependent PBE0 edges for the vibrating glass. The channel is two mirrored halves, whose backs are capped with hydrogen and face each other across a gap.", "check_against_measurements": {"summary": "Barriers for holes were compared with 18 photoemission values from three groups, mostly of simple oxides on GaN. A change of insulator within one group's values was 0.63 eV off, against 1.03 eV for predicting no change, but among the metal oxides alone it was hardly better than predicting no change. Barriers for electrons failed the same check (1.6 eV off, no better than no change), and oxynitrides, the interface's own dipole and the other properties are unchecked.", "properties": {"barrier for holes": {"bar": "missed, with an error in a change of 0.63 eV, where 0.5 was allowed and predicting no change gives 1.03", "least_change_taken_as_resolved": "0.65 eV"}}, "failed": {"barrier for electrons": "an error in a change of 1.63 eV, against a bar of 0.50 and 1.60 for predicting no change"}}, "known_limit": "Against 12 measured cases on GaN and SiC, ten of this method's conduction edges were within about 0.8 eV, as often high as low. MgO's was about 3 eV too low, and that of an oxide of Al and Ti 1.5 eV too high. So a change in the barrier for electrons between insulators was no better than predicting none.", "caveats": ["By our own rule, a cell is partly crystallised if its cations' strongest Bragg peak is over half a perfect crystal's. Glassy ones have 0.15 to 0.4 of it, and some lie between.", "The hybrid's gaps of these glasses can miss those of real films by about 2 eV either way. Silica's is 9.9 eV against a measured 8.9 (Afanas'ev and Stesmans, 2000), and MgO's barriers on GaN are 2.3 eV for holes and 0.1 for electrons, against a measured 1.2 and 2.8 (Supardan and colleagues, 2019)."], "against_photoemission": "This very pair wasn't compared. In the check's La₂O₃ on GaN, the barrier for holes is 0.97 eV below one group's measured value. This design may miss by another amount.", "quench_ps": 13.8, "partly_crystallised": false, "strongest_bragg_peak_of_the_cations": 0.419, "barriers_ev": {"electrons": 1.326, "holes": 0.576}, "r2scan_gap_at_one_k_point_ev": 1.982, "largest_force_left_ev_angstrom": 0.301, "structure_from_learned_potential": {"lattice_angstrom": [[9.567, 5.524, 0.0], [-9.567, 5.524, 0.0], [0.0, 0.0, 50.193]], "sites_fractional": [["Ga", 0.9866, 0.4934, 0.5628], ["Ga", 0.173, 0.8368, 0.5606], ["Ga", 0.9962, 0.9946, 0.5603], ["Ga", 0.1765, 0.3325, 0.5625], ["Ga", 0.3188, 0.6559, 0.5605], ["Ga", 0.3341, 0.1669, 0.5509], ["Ga", 0.507, 0.5134, 0.5604], ["Ga", 0.6612, 0.8333, 0.5478], ["Ga", 0.5104, 0.0008, 0.5599], ["Ga", 0.6577, 0.3271, 0.5608], ["Ga", 0.8408, 0.67, 0.5585], ["Ga", 0.8394, 0.1697, 0.5609], ["N", 0.1564, 0.6627, 0.5473], ["N", 0.3429, 0.0026, 0.5462], ["N", 0.1627, 0.1619, 0.5465], ["N", 0.3353, 0.4993, 0.547], ["N", 0.4889, 0.8254, 0.5454], ["N", 0.4986, 0.3402, 0.5464], ["N", 0.6736, 0.6711, 0.5445], ["N", 0.8327, 0.001, 0.5457], ["N", 0.6722, 0.1698, 0.5468], ["N", 0.8235, 0.495, 0.5467], ["N", 0.0071, 0.8365, 0.5461], ["N", 0.0085, 0.336, 0.5485], ["Ga", 0.1639, 0.6652, 0.5083], ["Ga", 0.3339, 0.9977, 0.5066], ["Ga", 0.164, 0.1669, 0.5068], ["Ga", 0.3332, 0.4996, 0.508], ["Ga", 0.4946, 0.8319, 0.5061], ["Ga", 0.5028, 0.3367, 0.5068], ["Ga", 0.6677, 0.6641, 0.5057], ["Ga", 0.8367, 0.0038, 0.5063], ["Ga", 0.6681, 0.1678, 0.5079], ["Ga", 0.8329, 0.4989, 0.5079], ["Ga", 0.0013, 0.8338, 0.5075], ["Ga", 0.0021, 0.3352, 0.5089], ["N", 0.0, 0.5, 0.4945], ["N", 0.1667, 0.8333, 0.4945], ["N", 0.0, 0.0, 0.4945], ["N", 0.1667, 0.3333, 0.4945], ["N", 0.3333, 0.6667, 0.4945], ["N", 0.3333, 0.1667, 0.4945], ["N", 0.5, 0.5, 0.4945], ["N", 0.6667, 0.8333, 0.4945], ["N", 0.5, 0.0, 0.4945], ["N", 0.6667, 0.3333, 0.4945], ["N", 0.8333, 0.6667, 0.4945], ["N", 0.8333, 0.1667, 0.4945], ["Ga", 0.0, 0.5, 0.4555], ["Ga", 0.1667, 0.8333, 0.4555], ["Ga", 0.0, 0.0, 0.4555], ["Ga", 0.1667, 0.3333, 0.4555], ["Ga", 0.3333, 0.6667, 0.4555], ["Ga", 0.3333, 0.1667, 0.4555], ["Ga", 0.5, 0.5, 0.4555], ["Ga", 0.6667, 0.8333, 0.4555], ["Ga", 0.5, 0.0, 0.4555], ["Ga", 0.6667, 0.3333, 0.4555], ["Ga", 0.8333, 0.6667, 0.4555], ["Ga", 0.8333, 0.1667, 0.4555], ["N", 0.1667, 0.6667, 0.4427], ["N", 0.3333, 1.0, 0.4427], ["N", 0.1667, 0.1667, 0.4427], ["N", 0.3333, 0.5, 0.4427], ["N", 0.5, 0.8333, 0.4427], ["N", 0.5, 0.3333, 0.4427], ["N", 0.6667, 0.6667, 0.4427], ["N", 0.8333, 1.0, 0.4427], ["N", 0.6667, 0.1667, 0.4427], ["N", 0.8333, 0.5, 0.4427], ["N", 0.0, 0.8333, 0.4427], ["N", 1.0, 0.3333, 0.4427], ["Ga", 0.1667, 0.6667, 0.4038], ["Ga", 0.3333, 1.0, 0.4038], ["Ga", 0.1667, 0.1667, 0.4038], ["Ga", 0.3333, 0.5, 0.4038], ["Ga", 0.5, 0.8333, 0.4038], ["Ga", 0.5, 0.3333, 0.4038], ["Ga", 0.6667, 0.6667, 0.4038], ["Ga", 0.8333, 1.0, 0.4038], ["Ga", 0.6667, 0.1667, 0.4038], ["Ga", 0.8333, 0.5, 0.4038], ["Ga", 0.0, 0.8333, 0.4038], ["Ga", 1.0, 0.3333, 0.4038], ["N", 0.0, 0.5, 0.391], ["N", 0.1667, 0.8333, 0.391], ["N", 0.0, 0.0, 0.391], ["N", 0.1667, 0.3333, 0.391], ["N", 0.3333, 0.6667, 0.391], ["N", 0.3333, 0.1667, 0.391], ["N", 0.5, 0.5, 0.391], ["N", 0.6667, 0.8333, 0.391], ["N", 0.5, 0.0, 0.391], ["N", 0.6667, 0.3333, 0.391], ["N", 0.8333, 0.6667, 0.391], ["N", 0.8333, 0.1667, 0.391], ["Ga", 0.0, 0.5, 0.352], ["Ga", 0.1667, 0.8333, 0.352], ["Ga", 0.0, 0.0, 0.352], ["Ga", 0.1667, 0.3333, 0.352], ["Ga", 0.3333, 0.6667, 0.352], ["Ga", 0.3333, 0.1667, 0.352], ["Ga", 0.5, 0.5, 0.352], ["Ga", 0.6667, 0.8333, 0.352], ["Ga", 0.5, 0.0, 0.352], ["Ga", 0.6667, 0.3333, 0.352], ["Ga", 0.8333, 0.6667, 0.352], ["Ga", 0.8333, 0.1667, 0.352], ["N", 0.1667, 0.6667, 0.3393], ["N", 0.3333, 1.0, 0.3393], ["N", 0.1667, 0.1667, 0.3393], ["N", 0.3333, 0.5, 0.3393], ["N", 0.5, 0.8333, 0.3393], ["N", 0.5, 0.3333, 0.3393], ["N", 0.6667, 0.6667, 0.3393], ["N", 0.8333, 1.0, 0.3393], ["N", 0.6667, 0.1667, 0.3393], ["N", 0.8333, 0.5, 0.3393], ["N", 0.0, 0.8333, 0.3393], ["N", 1.0, 0.3333, 0.3393], ["H", 0.3333, 1.0, 0.3189], ["H", 0.1667, 0.1667, 0.3189], ["H", 0.3333, 0.5, 0.3189], ["H", 0.5, 0.8333, 0.3189], ["H", 0.6667, 0.6667, 0.3189], ["H", 0.6667, 0.1667, 0.3189], ["H", 0.8333, 0.5, 0.3189], ["H", 0.0, 0.8333, 0.3189], ["H", 1.0, 0.3333, 0.3189], ["Ga", 0.9978, 0.4961, 0.9982], ["Ga", 0.1689, 0.8298, 0.0077], ["Ga", 0.0016, 0.0009, 0.0089], ["Ga", 0.169, 0.3344, 0.0001], ["Ga", 0.3358, 0.6634, 0.9973], ["Ga", 0.3252, 0.156, 0.9989], ["Ga", 0.4969, 0.494, 0.9969], ["Ga", 0.6628, 0.8276, 0.9964], ["Ga", 0.4987, 0.9938, 0.9978], ["Ga", 0.6651, 0.3305, 0.0067], ["Ga", 0.8348, 0.6683, 0.9976], ["Ga", 0.8402, 0.1638, 0.9986], ["N", 0.1655, 0.661, 0.0124], ["N", 0.3357, 0.9971, 0.0134], ["N", 0.1683, 0.1669, 0.0145], ["N", 0.3367, 0.4999, 0.0125], ["N", 0.5013, 0.8318, 0.0119], ["N", 0.4938, 0.3247, 0.0121], ["N", 0.6658, 0.6624, 0.011], ["N", 0.8299, 0.9932, 0.0128], ["N", 0.6689, 0.163, 0.0115], ["N", 0.8325, 0.501, 0.0122], ["N", 0.0013, 0.8314, 0.0136], ["N", 0.9997, 0.3325, 0.0127], ["Ga", 0.1673, 0.6631, 0.0521], ["Ga", 0.3362, 0.002, 0.0525], ["Ga", 0.1692, 0.1695, 0.0531], ["Ga", 0.3346, 0.5008, 0.0511], ["Ga", 0.5001, 0.8325, 0.0507], ["Ga", 0.4977, 0.3335, 0.0519], ["Ga", 0.6657, 0.6662, 0.0503], ["Ga", 0.8295, 0.9986, 0.0523], ["Ga", 0.6669, 0.1642, 0.0518], ["Ga", 0.8353, 0.502, 0.052], ["Ga", 0.9985, 0.8311, 0.0536], ["Ga", 0.0001, 0.3331, 0.0513], ["N", 0.0, 0.5, 0.0645], ["N", 0.1667, 0.8333, 0.0645], ["N", 0.0, 0.0, 0.0645], ["N", 0.1667, 0.3333, 0.0645], ["N", 0.3333, 0.6667, 0.0645], ["N", 0.3333, 0.1667, 0.0645], ["N", 0.5, 0.5, 0.0645], ["N", 0.6667, 0.8333, 0.0645], ["N", 0.5, 0.0, 0.0645], ["N", 0.6667, 0.3333, 0.0645], ["N", 0.8333, 0.6667, 0.0645], ["N", 0.8333, 0.1667, 0.0645], ["Ga", 0.0, 0.5, 0.1035], ["Ga", 0.1667, 0.8333, 0.1035], ["Ga", 0.0, 0.0, 0.1035], ["Ga", 0.1667, 0.3333, 0.1035], ["Ga", 0.3333, 0.6667, 0.1035], ["Ga", 0.3333, 0.1667, 0.1035], ["Ga", 0.5, 0.5, 0.1035], ["Ga", 0.6667, 0.8333, 0.1035], ["Ga", 0.5, 0.0, 0.1035], ["Ga", 0.6667, 0.3333, 0.1035], ["Ga", 0.8333, 0.6667, 0.1035], ["Ga", 0.8333, 0.1667, 0.1035], ["N", 0.1667, 0.6667, 0.1162], ["N", 0.3333, 1.0, 0.1162], ["N", 0.1667, 0.1667, 0.1162], ["N", 0.3333, 0.5, 0.1162], ["N", 0.5, 0.8333, 0.1162], ["N", 0.5, 0.3333, 0.1162], ["N", 0.6667, 0.6667, 0.1162], ["N", 0.8333, 1.0, 0.1162], ["N", 0.6667, 0.1667, 0.1162], ["N", 0.8333, 0.5, 0.1162], ["N", 0.0, 0.8333, 0.1162], ["N", 1.0, 0.3333, 0.1162], ["Ga", 0.1667, 0.6667, 0.1552], ["Ga", 0.3333, 1.0, 0.1552], ["Ga", 0.1667, 0.1667, 0.1552], ["Ga", 0.3333, 0.5, 0.1552], ["Ga", 0.5, 0.8333, 0.1552], ["Ga", 0.5, 0.3333, 0.1552], ["Ga", 0.6667, 0.6667, 0.1552], ["Ga", 0.8333, 1.0, 0.1552], ["Ga", 0.6667, 0.1667, 0.1552], ["Ga", 0.8333, 0.5, 0.1552], ["Ga", 0.0, 0.8333, 0.1552], ["Ga", 1.0, 0.3333, 0.1552], ["N", 0.0, 0.5, 0.168], ["N", 0.1667, 0.8333, 0.168], ["N", 0.0, 0.0, 0.168], ["N", 0.1667, 0.3333, 0.168], ["N", 0.3333, 0.6667, 0.168], ["N", 0.3333, 0.1667, 0.168], ["N", 0.5, 0.5, 0.168], ["N", 0.6667, 0.8333, 0.168], ["N", 0.5, 0.0, 0.168], ["N", 0.6667, 0.3333, 0.168], ["N", 0.8333, 0.6667, 0.168], ["N", 0.8333, 0.1667, 0.168], ["Ga", 0.0, 0.5, 0.207], ["Ga", 0.1667, 0.8333, 0.207], ["Ga", 0.0, 0.0, 0.207], ["Ga", 0.1667, 0.3333, 0.207], ["Ga", 0.3333, 0.6667, 0.207], ["Ga", 0.3333, 0.1667, 0.207], ["Ga", 0.5, 0.5, 0.207], ["Ga", 0.6667, 0.8333, 0.207], ["Ga", 0.5, 0.0, 0.207], ["Ga", 0.6667, 0.3333, 0.207], ["Ga", 0.8333, 0.6667, 0.207], ["Ga", 0.8333, 0.1667, 0.207], ["N", 0.1667, 0.6667, 0.2197], ["N", 0.3333, 1.0, 0.2197], ["N", 0.1667, 0.1667, 0.2197], ["N", 0.3333, 0.5, 0.2197], ["N", 0.5, 0.8333, 0.2197], ["N", 0.5, 0.3333, 0.2197], ["N", 0.6667, 0.6667, 0.2197], ["N", 0.8333, 1.0, 0.2197], ["N", 0.6667, 0.1667, 0.2197], ["N", 0.8333, 0.5, 0.2197], ["N", 0.0, 0.8333, 0.2197], ["N", 1.0, 0.3333, 0.2197], ["H", 0.3333, 1.0, 0.24], ["H", 0.1667, 0.1667, 0.24], ["H", 0.3333, 0.5, 0.24], ["H", 0.5, 0.8333, 0.24], ["H", 0.6667, 0.6667, 0.24], ["H", 0.6667, 0.1667, 0.24], ["H", 0.8333, 0.5, 0.24], ["H", 0.0, 0.8333, 0.24], ["H", 1.0, 0.3333, 0.24], ["Ca", 0.2383, 0.6152, 0.7911], ["La", 0.2811, 0.1084, 0.7175], ["O", 0.6723, 0.8301, 0.9601], ["La", 0.0251, 0.1718, 0.6276], ["O", 0.719, 0.3517, 0.6587], ["O", 0.4782, 0.3672, 0.8606], ["O", 0.2591, 0.1164, 0.7622], ["O", 0.0996, 0.6513, 0.8194], ["La", 0.6951, 0.1663, 0.6253], ["La", 0.3338, 0.3534, 0.7749], ["O", 0.8944, 0.1319, 0.7814], ["O", 0.0375, 0.6858, 0.6549], ["O", 0.1478, 0.2268, 0.7109], ["O", 0.5916, 0.2887, 0.5964], ["O", 0.8044, 0.9072, 0.7072], ["O", 0.4176, 0.9748, 0.7129], ["Ca", 0.6864, 0.1282, 0.9377], ["O", 0.7393, 0.6033, 0.7062], ["O", 0.1475, 0.0625, 0.6434], ["O", 0.8715, 0.8306, 0.7911], ["Ca", 0.572, 0.9837, 0.864], ["O", 0.2427, 0.7532, 0.9137], ["O", 0.3422, 0.2009, 0.8151], ["La", 0.2286, 0.7384, 0.8664], ["La", 0.4638, 0.7753, 0.9263], ["O", 0.2766, 0.8019, 0.7682], ["O", 0.0645, 0.8803, 0.9198], ["O", 0.172, 0.3207, 0.9649], ["O", 0.7408, 0.7407, 0.6468], ["O", 0.8353, 0.2966, 0.908], ["Ca", 0.0991, 0.7134, 0.7385], ["O", 0.6841, 0.2396, 0.8516], ["La", 0.2856, 0.7964, 0.6835], ["O", 0.9244, 0.4669, 0.5976], ["La", 0.3068, 0.9885, 0.7972], ["Ca", 0.9333, 0.1437, 0.6925], ["O", 0.5302, 0.0764, 0.7876], ["O", 0.3609, 0.9686, 0.8485], ["O", 0.2758, 0.1088, 0.9644], ["O", 0.9007, 0.5406, 0.7546], ["O", 0.0436, 0.9307, 0.8501], ["Ca", 0.7301, 0.1374, 0.8092], ["O", 0.5007, 0.468, 0.9612], ["O", 0.1129, 0.8678, 0.708], ["O", 0.052, 0.1793, 0.9132], ["O", 0.7755, 0.5665, 0.8368], ["La", 0.9275, 0.3413, 0.7576], ["O", 0.4293, 0.7158, 0.8716], ["Ca", 0.4904, 0.9169, 0.7506], ["La", 0.8585, 0.745, 0.8735], ["La", 0.9279, 0.4688, 0.844], ["O", 0.5236, 0.2724, 0.7116], ["O", 0.5103, 0.9942, 0.6549], ["O", 0.968, 0.9798, 0.5962], ["La", 0.9899, 0.639, 0.9273], ["La", 0.5874, 0.3413, 0.82], ["O", 0.4497, 0.7193, 0.7039], ["O", 0.8026, 0.0417, 0.8432], ["Ca", 0.3769, 0.5219, 0.6222], ["La", 0.3122, 0.9838, 0.9305], ["Ca", 0.6249, 0.6882, 0.7959], ["O", 0.3957, 0.1924, 0.9071], ["O", 0.38, 0.6978, 0.6491], ["La", 0.631, 0.3289, 0.8912], ["La", 0.9285, 0.9665, 0.9382], ["O", 0.8731, 0.7092, 0.9624], ["O", 0.1206, 0.464, 0.8649], ["O", 0.9837, 0.4953, 0.9624], ["O", 0.8566, 0.1628, 0.5968], ["O", 0.7714, 0.8346, 0.9078], ["O", 0.8375, 0.2576, 0.7137], ["O", 0.1316, 0.5891, 0.7075], ["O", 0.5541, 0.9856, 0.5944], ["Ca", 0.3745, 0.8437, 0.6174], ["O", 0.49, 0.002, 0.9618], ["Ca", 0.0189, 0.3367, 0.9412], ["La", 0.9116, 0.7869, 0.6835], ["O", 0.0523, 0.3703, 0.6559], ["Ca", 0.3461, 0.2043, 0.6199], ["Ca", 0.6761, 0.6405, 0.9397], ["O", 0.8553, 0.1462, 0.9629], ["Ca", 0.8908, 0.6289, 0.795], ["O", 0.9939, 0.6429, 0.8784], ["Ca", 0.6124, 0.1539, 0.6926], ["Ca", 0.0957, 0.5496, 0.6261], ["Ca", 0.9363, 0.4504, 0.6811], ["Ca", 0.0441, 0.8523, 0.6206], ["O", 0.5567, 0.5785, 0.5948], ["O", 0.2242, 0.3129, 0.5978], ["O", 0.3856, 0.5452, 0.8091], ["La", 0.9599, 0.2192, 0.8775], ["O", 0.8488, 0.6928, 0.5948], ["La", 0.609, 0.8419, 0.6676], ["O", 0.3396, 0.6729, 0.9618], ["La", 0.3382, 0.4802, 0.8529], ["La", 0.9794, 0.038, 0.8183], ["La", 0.2715, 0.1234, 0.8626], ["Ca", 0.3143, 0.2942, 0.9399], ["Ca", 0.85, 0.9502, 0.7549], ["O", 0.8325, 0.3683, 0.8013], ["O", 0.6002, 0.4787, 0.783], ["Ca", 0.7417, 0.8123, 0.6053], ["O", 0.1716, 0.4415, 0.7597], ["O", 0.142, 0.2305, 0.8498], ["La", 0.2536, 0.4687, 0.7123], ["O", 0.7488, 0.5485, 0.9079], ["O", 0.535, 0.9953, 0.9068], ["O", 0.4392, 0.4671, 0.7359], ["O", 0.2133, 0.8753, 0.5961], ["O", 0.2862, 0.6323, 0.5963], ["Ca", 0.6648, 0.4452, 0.741], ["La", 0.7072, 0.4994, 0.6205], ["Ca", 0.6056, 0.6935, 0.7262], ["O", 0.4707, 0.3979, 0.6418], ["O", 0.8013, 0.0604, 0.6536], ["O", 0.6205, 0.8156, 0.7625], ["Ca", 0.5804, 0.4261, 0.68]]}, "structure_after_r2scan": {"lattice_angstrom": [[9.567, 5.524, 0.0], [-9.567, 5.524, 0.0], [0.0, 0.0, 50.193]], "sites_fractional": [["Ga", 0.9898, 0.4962, 0.5629], ["Ga", 0.175, 0.8382, 0.5606], ["Ga", 0.9954, 0.9929, 0.5605], ["Ga", 0.1741, 0.3318, 0.5623], ["Ga", 0.3203, 0.6558, 0.5604], ["Ga", 0.3345, 0.1668, 0.5515], ["Ga", 0.5065, 0.5122, 0.5601], ["Ga", 0.6624, 0.8326, 0.5498], ["Ga", 0.5115, 0.0, 0.5606], ["Ga", 0.6593, 0.3254, 0.5611], ["Ga", 0.8387, 0.6691, 0.5601], ["Ga", 0.8402, 0.1703, 0.5608], ["N", 0.1589, 0.6646, 0.5472], ["N", 0.3445, 0.0033, 0.5461], ["N", 0.1625, 0.1609, 0.5466], ["N", 0.3346, 0.498, 0.5467], ["N", 0.4908, 0.8256, 0.5457], ["N", 0.4998, 0.3391, 0.5465], ["N", 0.674, 0.6708, 0.5446], ["N", 0.8332, 0.0008, 0.5458], ["N", 0.6723, 0.168, 0.5467], ["N", 0.8241, 0.4954, 0.5471], ["N", 0.0061, 0.8342, 0.5466], ["N", 0.0082, 0.337, 0.5481], ["Ga", 0.1642, 0.6654, 0.5085], ["Ga", 0.3344, 0.9979, 0.507], ["Ga", 0.1639, 0.1666, 0.5072], ["Ga", 0.333, 0.4995, 0.5081], ["Ga", 0.4955, 0.8319, 0.5066], ["Ga", 0.5028, 0.3366, 0.5071], ["Ga", 0.6682, 0.6649, 0.5062], ["Ga", 0.8358, 0.0031, 0.5067], ["Ga", 0.6681, 0.1675, 0.5081], ["Ga", 0.8327, 0.4993, 0.5084], ["Ga", 0.0009, 0.8331, 0.508], ["Ga", 0.0021, 0.3354, 0.509], ["N", 0.0, 0.5, 0.4945], ["N", 0.1667, 0.8333, 0.4945], ["N", 0.0, 0.0, 0.4945], ["N", 0.1667, 0.3333, 0.4945], ["N", 0.3333, 0.6667, 0.4945], ["N", 0.3333, 0.1667, 0.4945], ["N", 0.5, 0.5, 0.4945], ["N", 0.6667, 0.8333, 0.4945], ["N", 0.5, 0.0, 0.4945], ["N", 0.6667, 0.3333, 0.4945], ["N", 0.8333, 0.6667, 0.4945], ["N", 0.8333, 0.1667, 0.4945], ["Ga", 0.0, 0.5, 0.4555], ["Ga", 0.1667, 0.8333, 0.4555], ["Ga", 0.0, 0.0, 0.4555], ["Ga", 0.1667, 0.3333, 0.4555], ["Ga", 0.3333, 0.6667, 0.4555], ["Ga", 0.3333, 0.1667, 0.4555], ["Ga", 0.5, 0.5, 0.4555], ["Ga", 0.6667, 0.8333, 0.4555], ["Ga", 0.5, 0.0, 0.4555], ["Ga", 0.6667, 0.3333, 0.4555], ["Ga", 0.8333, 0.6667, 0.4555], ["Ga", 0.8333, 0.1667, 0.4555], ["N", 0.1667, 0.6667, 0.4427], ["N", 0.3333, 1.0, 0.4427], ["N", 0.1667, 0.1667, 0.4427], ["N", 0.3333, 0.5, 0.4427], ["N", 0.5, 0.8333, 0.4427], ["N", 0.5, 0.3333, 0.4427], ["N", 0.6667, 0.6667, 0.4427], ["N", 0.8333, 1.0, 0.4427], ["N", 0.6667, 0.1667, 0.4427], ["N", 0.8333, 0.5, 0.4427], ["N", 0.0, 0.8333, 0.4427], ["N", 1.0, 0.3333, 0.4427], ["Ga", 0.1667, 0.6667, 0.4038], ["Ga", 0.3333, 1.0, 0.4038], ["Ga", 0.1667, 0.1667, 0.4038], ["Ga", 0.3333, 0.5, 0.4038], ["Ga", 0.5, 0.8333, 0.4038], ["Ga", 0.5, 0.3333, 0.4038], ["Ga", 0.6667, 0.6667, 0.4038], ["Ga", 0.8333, 1.0, 0.4038], ["Ga", 0.6667, 0.1667, 0.4038], ["Ga", 0.8333, 0.5, 0.4038], ["Ga", 0.0, 0.8333, 0.4038], ["Ga", 1.0, 0.3333, 0.4038], ["N", 0.0, 0.5, 0.391], ["N", 0.1667, 0.8333, 0.391], ["N", 0.0, 0.0, 0.391], ["N", 0.1667, 0.3333, 0.391], ["N", 0.3333, 0.6667, 0.391], ["N", 0.3333, 0.1667, 0.391], ["N", 0.5, 0.5, 0.391], ["N", 0.6667, 0.8333, 0.391], ["N", 0.5, 0.0, 0.391], ["N", 0.6667, 0.3333, 0.391], ["N", 0.8333, 0.6667, 0.391], ["N", 0.8333, 0.1667, 0.391], ["Ga", 0.0, 0.5, 0.352], ["Ga", 0.1667, 0.8333, 0.352], ["Ga", 0.0, 0.0, 0.352], ["Ga", 0.1667, 0.3333, 0.352], ["Ga", 0.3333, 0.6667, 0.352], ["Ga", 0.3333, 0.1667, 0.352], ["Ga", 0.5, 0.5, 0.352], ["Ga", 0.6667, 0.8333, 0.352], ["Ga", 0.5, 0.0, 0.352], ["Ga", 0.6667, 0.3333, 0.352], ["Ga", 0.8333, 0.6667, 0.352], ["Ga", 0.8333, 0.1667, 0.352], ["N", 0.1667, 0.6667, 0.3393], ["N", 0.3333, 1.0, 0.3393], ["N", 0.1667, 0.1667, 0.3393], ["N", 0.3333, 0.5, 0.3393], ["N", 0.5, 0.8333, 0.3393], ["N", 0.5, 0.3333, 0.3393], ["N", 0.6667, 0.6667, 0.3393], ["N", 0.8333, 1.0, 0.3393], ["N", 0.6667, 0.1667, 0.3393], ["N", 0.8333, 0.5, 0.3393], ["N", 0.0, 0.8333, 0.3393], ["N", 1.0, 0.3333, 0.3393], ["H", 0.3333, 1.0, 0.3189], ["H", 0.1667, 0.1667, 0.3189], ["H", 0.3333, 0.5, 0.3189], ["H", 0.5, 0.8333, 0.3189], ["H", 0.6667, 0.6667, 0.3189], ["H", 0.6667, 0.1667, 0.3189], ["H", 0.8333, 0.5, 0.3189], ["H", 0.0, 0.8333, 0.3189], ["H", 1.0, 0.3333, 0.3189], ["Ga", 0.9961, 0.4967, 0.9977], ["Ga", 0.1693, 0.8325, 0.0066], ["Ga", 0.0036, 0.0057, 0.0077], ["Ga", 0.1719, 0.3433, 0.9982], ["Ga", 0.3349, 0.6753, 0.9974], ["Ga", 0.321, 0.154, 0.9981], ["Ga", 0.4963, 0.4977, 0.9957], ["Ga", 0.6626, 0.8316, 0.9963], ["Ga", 0.5049, 0.0046, 0.9985], ["Ga", 0.6647, 0.3304, 0.0048], ["Ga", 0.8356, 0.6719, 0.9977], ["Ga", 0.8435, 0.1656, 0.9991], ["N", 0.1615, 0.6621, 0.0128], ["N", 0.3359, 0.9996, 0.0135], ["N", 0.169, 0.1742, 0.0138], ["N", 0.3391, 0.5096, 0.0116], ["N", 0.5032, 0.8388, 0.0121], ["N", 0.4926, 0.3258, 0.0107], ["N", 0.6656, 0.6649, 0.0106], ["N", 0.8304, 0.9935, 0.0133], ["N", 0.6756, 0.169, 0.0128], ["N", 0.8312, 0.5028, 0.0118], ["N", 0.0023, 0.8354, 0.0136], ["N", 0.0027, 0.3361, 0.0126], ["Ga", 0.1666, 0.6634, 0.0519], ["Ga", 0.3359, 0.0019, 0.0523], ["Ga", 0.1691, 0.1706, 0.0524], ["Ga", 0.3348, 0.502, 0.0504], ["Ga", 0.5005, 0.8336, 0.0506], ["Ga", 0.4977, 0.3335, 0.051], ["Ga", 0.6655, 0.6665, 0.0499], ["Ga", 0.8297, 0.9984, 0.0521], ["Ga", 0.6681, 0.1657, 0.0518], ["Ga", 0.8347, 0.5017, 0.0514], ["Ga", 0.9986, 0.8318, 0.0531], ["Ga", 0.0008, 0.3337, 0.051], ["N", 0.0, 0.5, 0.0645], ["N", 0.1667, 0.8333, 0.0645], ["N", 0.0, 0.0, 0.0645], ["N", 0.1667, 0.3333, 0.0645], ["N", 0.3333, 0.6667, 0.0645], ["N", 0.3333, 0.1667, 0.0645], ["N", 0.5, 0.5, 0.0645], ["N", 0.6667, 0.8333, 0.0645], ["N", 0.5, 0.0, 0.0645], ["N", 0.6667, 0.3333, 0.0645], ["N", 0.8333, 0.6667, 0.0645], ["N", 0.8333, 0.1667, 0.0645], ["Ga", 0.0, 0.5, 0.1035], ["Ga", 0.1667, 0.8333, 0.1035], ["Ga", 0.0, 0.0, 0.1035], ["Ga", 0.1667, 0.3333, 0.1035], ["Ga", 0.3333, 0.6667, 0.1035], ["Ga", 0.3333, 0.1667, 0.1035], ["Ga", 0.5, 0.5, 0.1035], ["Ga", 0.6667, 0.8333, 0.1035], ["Ga", 0.5, 0.0, 0.1035], ["Ga", 0.6667, 0.3333, 0.1035], ["Ga", 0.8333, 0.6667, 0.1035], ["Ga", 0.8333, 0.1667, 0.1035], ["N", 0.1667, 0.6667, 0.1162], ["N", 0.3333, 1.0, 0.1162], ["N", 0.1667, 0.1667, 0.1162], ["N", 0.3333, 0.5, 0.1162], ["N", 0.5, 0.8333, 0.1162], ["N", 0.5, 0.3333, 0.1162], ["N", 0.6667, 0.6667, 0.1162], ["N", 0.8333, 1.0, 0.1162], ["N", 0.6667, 0.1667, 0.1162], ["N", 0.8333, 0.5, 0.1162], ["N", 0.0, 0.8333, 0.1162], ["N", 1.0, 0.3333, 0.1162], ["Ga", 0.1667, 0.6667, 0.1552], ["Ga", 0.3333, 1.0, 0.1552], ["Ga", 0.1667, 0.1667, 0.1552], ["Ga", 0.3333, 0.5, 0.1552], ["Ga", 0.5, 0.8333, 0.1552], ["Ga", 0.5, 0.3333, 0.1552], ["Ga", 0.6667, 0.6667, 0.1552], ["Ga", 0.8333, 1.0, 0.1552], ["Ga", 0.6667, 0.1667, 0.1552], ["Ga", 0.8333, 0.5, 0.1552], ["Ga", 0.0, 0.8333, 0.1552], ["Ga", 1.0, 0.3333, 0.1552], ["N", 0.0, 0.5, 0.168], ["N", 0.1667, 0.8333, 0.168], ["N", 0.0, 0.0, 0.168], ["N", 0.1667, 0.3333, 0.168], ["N", 0.3333, 0.6667, 0.168], ["N", 0.3333, 0.1667, 0.168], ["N", 0.5, 0.5, 0.168], ["N", 0.6667, 0.8333, 0.168], ["N", 0.5, 0.0, 0.168], ["N", 0.6667, 0.3333, 0.168], ["N", 0.8333, 0.6667, 0.168], ["N", 0.8333, 0.1667, 0.168], ["Ga", 0.0, 0.5, 0.207], ["Ga", 0.1667, 0.8333, 0.207], ["Ga", 0.0, 0.0, 0.207], ["Ga", 0.1667, 0.3333, 0.207], ["Ga", 0.3333, 0.6667, 0.207], ["Ga", 0.3333, 0.1667, 0.207], ["Ga", 0.5, 0.5, 0.207], ["Ga", 0.6667, 0.8333, 0.207], ["Ga", 0.5, 0.0, 0.207], ["Ga", 0.6667, 0.3333, 0.207], ["Ga", 0.8333, 0.6667, 0.207], ["Ga", 0.8333, 0.1667, 0.207], ["N", 0.1667, 0.6667, 0.2197], ["N", 0.3333, 1.0, 0.2197], ["N", 0.1667, 0.1667, 0.2197], ["N", 0.3333, 0.5, 0.2197], ["N", 0.5, 0.8333, 0.2197], ["N", 0.5, 0.3333, 0.2197], ["N", 0.6667, 0.6667, 0.2197], ["N", 0.8333, 1.0, 0.2197], ["N", 0.6667, 0.1667, 0.2197], ["N", 0.8333, 0.5, 0.2197], ["N", 0.0, 0.8333, 0.2197], ["N", 1.0, 0.3333, 0.2197], ["H", 0.3333, 1.0, 0.24], ["H", 0.1667, 0.1667, 0.24], ["H", 0.3333, 0.5, 0.24], ["H", 0.5, 0.8333, 0.24], ["H", 0.6667, 0.6667, 0.24], ["H", 0.6667, 0.1667, 0.24], ["H", 0.8333, 0.5, 0.24], ["H", 0.0, 0.8333, 0.24], ["H", 1.0, 0.3333, 0.24], ["Ca", 0.2101, 0.5893, 0.7918], ["La", 0.2442, 0.086, 0.7186], ["O", 0.6597, 0.8348, 0.96], ["La", 0.0226, 0.1577, 0.6274], ["O", 0.6903, 0.3349, 0.6593], ["O", 0.4463, 0.3277, 0.865], ["O", 0.2143, 0.086, 0.7642], ["O", 0.0717, 0.6131, 0.8214], ["La", 0.6999, 0.1579, 0.6269], ["La", 0.304, 0.3253, 0.7779], ["O", 0.8633, 0.1022, 0.7817], ["O", 0.0162, 0.6683, 0.6554], ["O", 0.1122, 0.2037, 0.7087], ["O", 0.5963, 0.2816, 0.5964], ["O", 0.7624, 0.882, 0.7066], ["O", 0.3816, 0.9528, 0.7131], ["Ca", 0.6795, 0.0493, 0.9393], ["O", 0.709, 0.5809, 0.7084], ["O", 0.1457, 0.0478, 0.6426], ["O", 0.838, 0.7999, 0.7914], ["Ca", 0.5564, 0.9814, 0.8674], ["O", 0.2121, 0.707, 0.913], ["O", 0.3147, 0.1772, 0.8165], ["La", 0.2008, 0.7012, 0.8653], ["La", 0.4073, 0.7012, 0.923], ["O", 0.2356, 0.7732, 0.7689], ["O", 0.0852, 0.8767, 0.9181], ["O", 0.1898, 0.3562, 0.9628], ["O", 0.692, 0.69, 0.6494], ["O", 0.8062, 0.2346, 0.9096], ["Ca", 0.0546, 0.6871, 0.7401], ["O", 0.6545, 0.2139, 0.8559], ["La", 0.244, 0.7663, 0.6851], ["O", 0.9361, 0.4799, 0.5975], ["La", 0.2707, 0.9603, 0.7982], ["Ca", 0.8991, 0.122, 0.6905], ["O", 0.4925, 0.0393, 0.7882], ["O", 0.342, 0.9394, 0.8516], ["O", 0.2404, 0.0866, 0.9653], ["O", 0.8619, 0.5075, 0.7563], ["O", 0.0288, 0.8943, 0.8476], ["Ca", 0.6947, 0.0944, 0.8085], ["O", 0.497, 0.4788, 0.9595], ["O", 0.0745, 0.8449, 0.7095], ["O", 0.0817, 0.1805, 0.9144], ["O", 0.7461, 0.5365, 0.8387], ["La", 0.8909, 0.3117, 0.7586], ["O", 0.3807, 0.6459, 0.8762], ["Ca", 0.4491, 0.8856, 0.7507], ["La", 0.841, 0.7198, 0.8716], ["La", 0.8965, 0.4265, 0.8449], ["O", 0.4844, 0.2534, 0.7112], ["O", 0.5123, 0.9819, 0.6557], ["O", 0.9652, 0.9731, 0.5963], ["La", 0.9784, 0.6295, 0.927], ["La", 0.5575, 0.3095, 0.8229], ["O", 0.4126, 0.6907, 0.7057], ["O", 0.7787, 0.0132, 0.8432], ["Ca", 0.3723, 0.5131, 0.6211], ["La", 0.321, 0.9572, 0.9347], ["Ca", 0.5906, 0.6606, 0.7971], ["O", 0.3916, 0.1597, 0.9109], ["O", 0.3334, 0.6709, 0.6501], ["La", 0.6166, 0.3124, 0.8954], ["La", 0.9655, 0.9696, 0.9382], ["O", 0.876, 0.7178, 0.9624], ["O", 0.0783, 0.4094, 0.8655], ["O", 0.9743, 0.4853, 0.962], ["O", 0.8607, 0.1673, 0.5965], ["O", 0.8042, 0.8599, 0.9068], ["O", 0.8002, 0.2294, 0.7137], ["O", 0.093, 0.563, 0.709], ["O", 0.5524, 0.9793, 0.5951], ["Ca", 0.3679, 0.8367, 0.618], ["O", 0.5179, 0.0622, 0.9645], ["Ca", 0.0059, 0.324, 0.9401], ["La", 0.8746, 0.7636, 0.6845], ["O", 0.9792, 0.3196, 0.6553], ["Ca", 0.3421, 0.1822, 0.6202], ["Ca", 0.6794, 0.6578, 0.9394], ["O", 0.8735, 0.1389, 0.9646], ["Ca", 0.8507, 0.5944, 0.7966], ["O", 0.9685, 0.6084, 0.8789], ["Ca", 0.5737, 0.1333, 0.6937], ["Ca", 0.0853, 0.5307, 0.6291], ["Ca", 0.8966, 0.4253, 0.6829], ["Ca", 0.0411, 0.8385, 0.6208], ["O", 0.552, 0.5745, 0.5944], ["O", 0.2144, 0.3101, 0.5975], ["O", 0.3538, 0.5173, 0.8107], ["La", 0.9347, 0.1689, 0.8797], ["O", 0.8402, 0.6907, 0.5963], ["La", 0.575, 0.8139, 0.6692], ["O", 0.3265, 0.727, 0.9636], ["La", 0.2983, 0.4281, 0.8537], ["La", 0.9584, 0.0108, 0.8177], ["La", 0.2442, 0.0824, 0.867], ["Ca", 0.3052, 0.2793, 0.9388], ["Ca", 0.8161, 0.9231, 0.7554], ["O", 0.791, 0.327, 0.8029], ["O", 0.5724, 0.4519, 0.7856], ["Ca", 0.7405, 0.8195, 0.6109], ["O", 0.136, 0.4114, 0.7618], ["O", 0.1117, 0.1833, 0.8512], ["La", 0.2201, 0.4445, 0.7162], ["O", 0.7346, 0.5427, 0.9094], ["O", 0.5015, 0.9303, 0.9103], ["O", 0.4077, 0.4434, 0.7387], ["O", 0.2191, 0.8851, 0.5959], ["O", 0.2888, 0.6325, 0.596], ["Ca", 0.6259, 0.418, 0.7423], ["La", 0.6944, 0.4917, 0.6215], ["Ca", 0.5715, 0.6685, 0.7277], ["O", 0.4501, 0.379, 0.6405], ["O", 0.7878, 0.9976, 0.6469], ["O", 0.5865, 0.7914, 0.7639], ["Ca", 0.5507, 0.4123, 0.6798]]}, "definitions": "The barrier for holes is the channel's valence edge less the insulator's, and that for electrons is the insulator's conduction edge less the channel's. By our own rule, the glass's valence edge passes over one filled level for every 20 anions, which in oxides usually puts it 0.2 to 0.7 eV under the highest, and with nitrogen can put it further. Its conduction edge passes over up to as many empty levels that are spread over fewer than ten atoms.", "run_times": ["r²SCAN and HSE06 on the channel's crystal (4 atoms): 11 s on 16 vCPUs (Intel Xeon).", "melt, quench and vibrations of the glass with PET-MAD, 6 runs (99 atoms): 1,906 to 2,664 s each on 4 vCPUs (AMD EPYC).", "r²SCAN relaxation of the glass in the DFT code, 6 runs (99 atoms): 201 to 595 s each on 16 vCPUs (AMD EPYC).", "levels of the glass in the DFT code, once with HSE06 and twice with dielectric-dependent PBE0, 6 runs (99 atoms): 333 to 953 s each on 16 vCPUs (AMD EPYC, Intel Xeon).", "melt and quench of the insulator on the channel with PET-MAD, 10 runs (285 atoms): 724 to 1,442 s each on 16 vCPUs (AMD EPYC, Intel Xeon).", "r²SCAN relaxation of the stack in the DFT code, 10 runs (375 atoms): 746 to 1,560 s each on 16 vCPUs (AMD EPYC, Intel Xeon)."]}